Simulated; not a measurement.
{"formula": "WN2", "space_group": "Fd-3m", "property": "self-trapping of a carrier as a small polaron", "of": {"carrier": "electron"}, "method": {"name": "r²SCAN supercell at one k-point, searched from several distortions in PBEsol, with the carrier's self-interaction avoided by taking its energy from an orbital of the distorted, neutral cell and its forces from a run with a twentieth of it", "program": "VASP 6.6.1, with our DFT code for the permittivities", "known_error": "In 34 cases in oxides and halides, of which only three were free holes, it agreed with measurement on whether a carrier traps itself."}, "notes": ["A starting distortion around a single atom was calculated for W, and for no other element.", "The values leave out spin–orbit coupling."], "caution": "The crystal's structure or ground state is in some doubt; see the notes after the results.", "values": {"trapping_energy_eV": 0.0}, "structure": {"origin_choice": 2, "cell": {"a": 8.504}, "sites": [["W", "8a", 0.125, 0.125, 0.125], ["N", "16c", 0, 0, 0]], "relaxed_in": "r²SCAN", "starting_structure": "a calculated one from the Materials Project"}, "ground_state": {"method": "r²SCAN", "program": "our DFT code", "energy_above_hull_meV_per_atom": 166, "magnetic_order": "none"}, "notes_on_the_results": {"notes": ["The supercell has 48 atoms, and its images lie 12.0 Å apart. In that cell, at one mean-value k-point, away from Γ, VASP relaxed two starting distortions with PBEsol, in which none bound the electron, and then the likeliest of them with r²SCAN. In r²SCAN, at that k-point, the undistorted cell's lowest empty orbital is 83% on W and 17% on N, counting only what lies within spheres about the atoms, which would miss much of it if it is s-like.", "No self-trapped electron was found. From the likeliest starting structure it spread too far to count as localised in both functionals, even when the forces that it exerts on the atoms were artificially increased. So the trapping energy is given as 0. A large polaron, wider than the cell, isn't ruled out.", "The remaining notes are on the crystal's structure and ground state.", "The crystal's relaxation moved far from the starting structure.", "The crystal's relaxation began in space group I-42d with 6 atoms in the primitive cell, and ended within 0.03 Å of the higher symmetry of space group Fd-3m.", "Another structure of this formula, one from the Materials Project in space group P6_3/mmc, lies 59 meV per atom below the crystal.", "At its size, the gap in r²SCAN is typically 20 to 40% too narrow, by our tests, and can be under half the real one."]}, "run_times": {"this_property": ["Our DFT code, r²SCAN single point (6 atoms, 6×6×6 k-mesh): 8 s on 4 vCPUs (AMD EPYC).", "Our DFT code, r²SCAN DFPT Γ-point phonons, permittivity and Born charges with their ground state (6 atoms, 5×5×5 k-mesh, 8×8×8 k-mesh for the density and further k-points of its own for the field's response): 36 s on 16 vCPUs (AMD EPYC).", "pydefect, finite-size charge corrections, 2 runs: 2 s each on 4 vCPUs (Intel Xeon)."]}}